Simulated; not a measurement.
{"formula": "C10H16Br6In2P2", "space_group": "Pm", "property": "Bader charges", "method": {"name": "r²SCAN+rVV10, with Bader's analysis of the density", "program": "our DFT code", "known_error": "In our tests on over 100 crystals, our DFT code's and VASP's mean charges of an element differed by 0.01 e in the median, and by about 0.3 e at most, in perchlorates, where our DFT code's match a calculation with all the electrons."}, "notes": ["Sites are numbered by element in the order of the structure's list, and are given only where an element's atoms differ by 0.05 e or more.", "A Bader charge is not an oxidation state: in a salt it's usually smaller, and in an alloy it also counts how the atoms share the space.", "Our own script averages the atoms' charges, and gives any maximum of the density on a bond between two like atoms of a non-metal or metalloid to those atoms.", "The remaining notes are on the crystal's structure and ground state.", "In a crystal of molecules, the gap in r²SCAN+rVV10 was typically 35 to 45% narrower than by G₀W₀ in our tests."], "structure": {"cell": {"a": 6.992, "b": 10.488, "c": 7.943, "beta": 95.79}, "sites": [["In", "1a", 0.003, 0, 0.0015], ["In", "1b", 0.1297, 0.5, 0.2879], ["C", "2c", 0.3987, 0.0662, 0.4438], ["C", "2c", 0.5323, 0.1324, 0.5509], ["C", "2c", 0.6664, 0.0672, 0.6617], ["C", "2c", 0.6953, 0.2883, 0.8861], ["C", "2c", 0.9921, 0.2383, 0.6629], ["P", "2c", 0.8328, 0.1633, 0.7986], ["H", "2c", 0.077, 0.1658, 0.6059], ["H", "2c", 0.0884, 0.3028, 0.7383], ["H", "2c", 0.2961, 0.1184, 0.3588], ["H", "2c", 0.5313, 0.2358, 0.5475], ["H", "2c", 0.5865, 0.2467, 0.9585], ["H", "2c", 0.6257, 0.3482, 0.7853], ["H", "2c", 0.793, 0.346, 0.9705], ["H", "2c", 0.9078, 0.2917, 0.5631], ["Br", "1a", 0.3536, 0, 0.9618], ["Br", "1a", 0.8874, 0, 0.2865], ["Br", "1b", 0.3269, 0.5, 0.5724], ["Br", "1b", 0.7764, 0.5, 0.3245], ["Br", "2c", 0.2128, 0.3089, 0.1166]], "relaxed_in": "r²SCAN+rVV10", "starting_structure": "a measured one from the Crystallography Open Database"}, "values": {"mean_charges_e": {"In": 1.35, "C": -0.42, "P": 1.77, "H": 0.08, "Br": -0.56}, "charges_of_unlike_sites_e": {"In1": 1.26, "In2": 1.44, "C1": -0.02, "C2": -0.02, "C3": -0.65, "C4": -0.71, "C5": -0.72}, "mean_basin_volumes_Å3": {"In": 19.0, "C": 12.3, "P": 12.2, "H": 6.8, "Br": 42.2}}, "ground_state": {"method": "r²SCAN+rVV10", "program": "our DFT code", "energy_above_hull_meV_per_atom": 64, "magnetic_order": "none"}, "notes_on_the_results": {"notes": ["The basins leave out 6% of the cell, where the density is under 0.001 electrons per bohr³."]}, "run_times": {"this_property": ["Our DFT code, r²SCAN+rVV10 single point with Bader charges (36 atoms, 72 k-points): 25 s on 16 vCPUs (AMD EPYC)."]}}